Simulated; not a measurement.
{"formula": "CsK3Cd2Sn2", "space_group": "Pm", "property": "orbital make-up of the electronic states", "method": {"name": "r²SCAN, with Löwdin's projections of the states", "program": "our DFT code", "known_error": "In our tests on 61 crystals, our DFT code and VASP agreed within 0.05 eV on a centre and 1 point on a share nine times in ten, but another choice of orbitals often changes a share by 10 to 60% of itself, and typically moves a centre by 0.1 eV, or by 0.3 for an early metal's d and 0.7 for a metal's p."}, "notes": ["Our DFT code projects the states on free atoms' orbitals, made orthogonal by Löwdin's method, and our own script averages over energy, so counts and shares are approximate.", "A shell's centre is the mean energy of the middle 80% of its filled states, over all its element's atoms, and its marks are the means around their 10% and 90% points. Its count includes its share of the bonds, so a formally empty shell has one too.", "In our tests against measurement (in arXiv:1505.05245 and arXiv:2007.11150), r²SCAN put the d states of Zn and Cd 1.6 to 3.2 eV too high.", "Energies are from the valence-band top, and states are counted down to −17 eV. A shell may have gaps between its marks, so its centre is a mean and needn't be a level. Weight in a distant band can pull a mark far out, and the centre too.", "The shares of the highest filled and the lowest empty state are means over any states that are degenerate with them. Those within 0.3 eV can differ, since a flatter band nearby can outweigh that state.", "The empty d shell of Cs isn't projected on, so the other atoms' shares take in part of that weight.", "These states are calculated without spin–orbit coupling, which would split Cs 5p and Sn 5p."], "caution": "Some of these results are doubtful; see the notes after them.", "values": {"filled_shells": {"Cs 5p": {"electrons_per_atom": 6.0, "centre_eV": -9.91, "lower_mark_eV": -10.0, "upper_mark_eV": -9.8}, "K 3p": {"electrons_per_atom": 6.0, "centre_eV": -15.39, "lower_mark_eV": -15.6, "upper_mark_eV": -15.2}, "Cd 4d": {"electrons_per_atom": 10.0, "centre_eV": -8.9, "lower_mark_eV": -9.2, "upper_mark_eV": -8.7}, "Sn 5s": {"electrons_per_atom": 1.7, "centre_eV": -6.31, "lower_mark_eV": -7.9, "upper_mark_eV": -3.1}, "Sn 5p": {"electrons_per_atom": 3.9, "centre_eV": -1.02, "lower_mark_eV": -3.2, "upper_mark_eV": -0.2}}, "shares_within_0.3_eV_of_the_valence_band_top_percent": {"Sn 5p": 82, "Cd 4d": 1, "the rest": 18}, "shares_within_0.3_eV_of_the_conduction_band_bottom_percent": {"Sn 5p": 18, "Sn 5s": 1, "the rest": 81}, "shares_of_the_highest_filled_state_percent": {"Sn 5p": 85, "Cd 4d": 1, "the rest": 14}, "shares_of_the_lowest_empty_state_percent": {"Sn 5p": 23, "Sn 5s": 2, "the rest": 75}}, "structure": {"cell": {"a": 6.906, "b": 6.578, "c": 7.342, "beta": 104.96}, "sites": [["Cs", "1a", 0, 0, 0], ["K", "1a", 0.347, 0, 0.6666], ["K", "1b", 0.0801, 0.5, 0.3652], ["K", "1b", 0.7288, 0.5, 0.6954], ["Cd", "2c", 0.5458, 0.2509, 0.1824], ["Sn", "1a", 0.7816, 0, 0.4554], ["Sn", "1b", 0.2961, 0.5, 0.9179]], "relaxed_in": "r²SCAN", "starting_structure": "a calculated one from the Open Quantum Materials Database"}, "ground_state": {"method": "r²SCAN", "program": "our DFT code", "energy_above_hull_meV_per_atom": 12, "magnetic_order": "none"}, "notes_on_the_results": {"notes": ["The highest energy at which Cs 5p holds most of the states is −9.82 eV, and the next band begins 0.25 eV above that. The highest energy at which K 3p holds most of the states is −15.22 eV, and the next band begins 5.25 eV above that.", "The rest of the states lies in shells that aren't named, such as most elements' outer s, or in no orbital, as between the atoms. At the conduction-band bottom it is so large that the named shells are a poor description. Most metals' empty p shells aren't projected on, so their neighbours' counts and shares take in part of that weight.", "The remaining notes are on the crystal's structure and ground state.", "In r²SCAN, a gap as narrow as this crystal's is often half the real one, or less."]}, "run_times": {"this_property": ["Our DFT code, r²SCAN single point with density of states (8 atoms, 100 k-points, 648-point k-mesh for the density of states): 52 s on 16 vCPUs (Intel Xeon)."]}}